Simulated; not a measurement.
{"series": "A free film of a compound in the phase polar orthorhombic (Pca2₁) with (100) faces, 6 layers of cations thick, at its crystal's own lattice, with 3 × (H2O taken up) on each face of the cell", "what_changes": "the compound", "about": "These values are gathered from the members' own records, and the series may have further members that aren't given here. A pair of members is compared in the methods that have both. The methods disagree on it if two put it in opposite orders, each by more than any stated margin, and it's otherwise too close to tell if one is within that margin. Signs are counted likewise. A percentage is null where the mean size is within the margin. Agreement between methods doesn't show that they're right.", "quantities": [{"quantity": "the mean surface energy of its two faces, against free H2O at 0 K, in J/m²", "methods_and_checks": ["Single points, in VASP unless another code is named, on r²SCAN+rVV10 structures that the learned potential PET-MAD searched, at 0 K with static nuclei. One-shot HSE06 is HSE06's energy and levels on r²SCAN+rVV10's orbitals, without self-consistency. r²SCAN+rVV10's adsorption energies of water, with no vibrations, against 10 heats measured on oxides' powders: 39% off on average (our mark is 25%), and 10 are too large in size; the changes between them are 59% off (mark 50%), and 26 of 33 go the right way. This missed our marks. r²SCAN+rVV10's adsorption energies of water and ammonia, with no vibrations, against 6 from thermal desorption off single faces of TiO2 and MgO: 24% off on average (our mark is 25%), and 5 are too large in size; the changes between them are 40% off (mark 50%), and 6 of 6 go the right way. This met our marks. r²SCAN+rVV10's surface energies with water, against 7 measured on powders: 62% off on average (our mark is 25%), and 0 are too large in size; the changes between them are 92% off (mark 50%), and 13 of 17 go the right way. This missed our marks. A search with twice the effort, from another seed, found a lower form, by over 0.02 J/m², in 3 of 34 films with an ending or moved ions that keep their phase. The largest gain was 0.09 J/m², or 8% of their mean surface energy. The records give the forms so found, but a film with no such start may have missed as much."], "members": [{"member": "HfO2", "note": "The bare film that its change counts from is only metastable, 0.06 J/m² over one that has left the phase, in r²SCAN+rVV10. Some of its molecules are on no cation, and its levels depend on how those are turned, so they aren't compared.", "r²SCAN+rVV10": -0.57, "r²SCAN": -0.54, "PBEsol": -0.589, "LDA": -1.097, "one-shot HSE06": -0.325, "HSE06": -0.335}, {"member": "ZrO2", "note": "The bare film that its change counts from is only metastable, 0.03 J/m² over one that has left the phase, in r²SCAN+rVV10. Some of its molecules are on no cation, and its levels depend on how those are turned, so they aren't compared.", "r²SCAN+rVV10": -0.541, "r²SCAN": -0.505, "PBEsol": -0.548, "LDA": -1.037, "one-shot HSE06": -0.297, "HSE06": -0.305}, {"member": "Hf0.5Zr0.5O2", "note": "The bare film that its change counts from is only metastable, 0.04 J/m² over one that has left the phase, in r²SCAN+rVV10. Some of its molecules are on no cation, and its levels depend on how those are turned, so they aren't compared.", "r²SCAN+rVV10": -0.533, "r²SCAN": -0.507, "PBEsol": -0.573, "LDA": -1.06, "one-shot HSE06": -0.307, "HSE06": -0.316}], "agreement": {"margin": 0.02, "all methods": {"on_each_member's_sign": {"agree": 3, "disagree": 0}, "on_each_pair's_order": {"agree": 1, "disagree": 0, "too_close_to_tell": 2}}, "r²SCAN against r²SCAN+rVV10": {"on_each_member's_sign": {"agree": 3, "disagree": 0}, "on_each_pair's_order": {"agree": 2, "disagree": 0, "too_close_to_tell": 1}, "mean_difference": 0.0307, "mean_absolute_difference_as_percent_of_the_mean_size": 5.6, "mean_absolute_difference_in_changes_between_members_as_percent_of_their_mean_size": 27.0}, "PBEsol against r²SCAN+rVV10": {"on_each_member's_sign": {"agree": 3, "disagree": 0}, "on_each_pair's_order": {"agree": 1, "disagree": 0, "too_close_to_tell": 2}, "mean_difference": -0.022, "mean_absolute_difference_as_percent_of_the_mean_size": 4.0, "mean_absolute_difference_in_changes_between_members_as_percent_of_their_mean_size": 89.2}, "LDA against r²SCAN+rVV10": {"on_each_member's_sign": {"agree": 3, "disagree": 0}, "on_each_pair's_order": {"agree": 2, "disagree": 0, "too_close_to_tell": 1}, "mean_difference": -0.517, "mean_absolute_difference_as_percent_of_the_mean_size": 94.3, "mean_absolute_difference_in_changes_between_members_as_percent_of_their_mean_size": 83.8}, "one-shot HSE06 against r²SCAN+rVV10": {"on_each_member's_sign": {"agree": 3, "disagree": 0}, "on_each_pair's_order": {"agree": 1, "disagree": 0, "too_close_to_tell": 2}, "mean_difference": 0.238, "mean_absolute_difference_as_percent_of_the_mean_size": 43.5, "mean_absolute_difference_in_changes_between_members_as_percent_of_their_mean_size": 51.4}, "HSE06 against r²SCAN+rVV10": {"on_each_member's_sign": {"agree": 3, "disagree": 0}, "on_each_pair's_order": {"agree": 1, "disagree": 0, "too_close_to_tell": 2}, "mean_difference": 0.229, "mean_absolute_difference_as_percent_of_the_mean_size": 41.8, "mean_absolute_difference_in_changes_between_members_as_percent_of_their_mean_size": 51.4}}}, {"quantity": "the film's energy over the compound's usual crystal, against free H2O at 0 K, in meV per cation", "methods_and_checks": ["Single points, in VASP unless another code is named, on r²SCAN+rVV10 structures that the learned potential PET-MAD searched, at 0 K with static nuclei. One-shot HSE06 is HSE06's energy and levels on r²SCAN+rVV10's orbitals, without self-consistency. r²SCAN+rVV10's adsorption energies of water, with no vibrations, against 10 heats measured on oxides' powders: 39% off on average (our mark is 25%), and 10 are too large in size; the changes between them are 59% off (mark 50%), and 26 of 33 go the right way. This missed our marks. r²SCAN+rVV10's adsorption energies of water and ammonia, with no vibrations, against 6 from thermal desorption off single faces of TiO2 and MgO: 24% off on average (our mark is 25%), and 5 are too large in size; the changes between them are 40% off (mark 50%), and 6 of 6 go the right way. This met our marks. r²SCAN+rVV10's surface energies with water, against 7 measured on powders: 62% off on average (our mark is 25%), and 0 are too large in size; the changes between them are 92% off (mark 50%), and 13 of 17 go the right way. This missed our marks. A search with twice the effort, from another seed, found a lower form, by over 0.02 J/m², in 3 of 34 films with an ending or moved ions that keep their phase. The largest gain was 0.09 J/m², or 8% of their mean surface energy. The records give the forms so found, but a film with no such start may have missed as much."], "members": [{"member": "HfO2", "note": "The bare film that its change counts from is only metastable, 0.06 J/m² over one that has left the phase, in r²SCAN+rVV10. Some of its molecules are on no cation, and its levels depend on how those are turned, so they aren't compared.", "r²SCAN+rVV10": -105.1, "r²SCAN": -80.1, "PBEsol": -94.9, "LDA": -239.8, "one-shot HSE06": -13.7, "HSE06": -15.5}, {"member": "ZrO2", "note": "The bare film that its change counts from is only metastable, 0.03 J/m² over one that has left the phase, in r²SCAN+rVV10. Some of its molecules are on no cation, and its levels depend on how those are turned, so they aren't compared.", "r²SCAN+rVV10": -110.1, "r²SCAN": -85.2, "PBEsol": -94.6, "LDA": -237.7, "one-shot HSE06": -17.2, "HSE06": -19.0}, {"member": "Hf0.5Zr0.5O2", "note": "The bare film that its change counts from is only metastable, 0.04 J/m² over one that has left the phase, in r²SCAN+rVV10. Some of its molecules are on no cation, and its levels depend on how those are turned, so they aren't compared.", "r²SCAN+rVV10": -102.8, "r²SCAN": -79.8, "PBEsol": -96.9, "LDA": -237.9, "one-shot HSE06": -15.3, "HSE06": -17.3}], "agreement": {"margin": 3.0, "all methods": {"on_each_member's_sign": {"agree": 3, "disagree": 0}, "on_each_pair's_order": {"agree": 0, "disagree": 0, "too_close_to_tell": 3}}, "r²SCAN against r²SCAN+rVV10": {"on_each_member's_sign": {"agree": 3, "disagree": 0}, "on_each_pair's_order": {"agree": 2, "disagree": 0, "too_close_to_tell": 1}, "mean_difference": 24.3, "mean_absolute_difference_as_percent_of_the_mean_size": 22.9, "mean_absolute_difference_in_changes_between_members_as_percent_of_their_mean_size": 27.4}, "PBEsol against r²SCAN+rVV10": {"on_each_member's_sign": {"agree": 3, "disagree": 0}, "on_each_pair's_order": {"agree": 0, "disagree": 0, "too_close_to_tell": 3}, "mean_difference": 10.5, "mean_absolute_difference_as_percent_of_the_mean_size": 9.9, "mean_absolute_difference_in_changes_between_members_as_percent_of_their_mean_size": 131.5}, "LDA against r²SCAN+rVV10": {"on_each_member's_sign": {"agree": 3, "disagree": 0}, "on_each_pair's_order": {"agree": 0, "disagree": 0, "too_close_to_tell": 3}, "mean_difference": -132.0, "mean_absolute_difference_as_percent_of_the_mean_size": 125.0, "mean_absolute_difference_in_changes_between_members_as_percent_of_their_mean_size": 102.7}, "one-shot HSE06 against r²SCAN+rVV10": {"on_each_member's_sign": {"agree": 3, "disagree": 0}, "on_each_pair's_order": {"agree": 1, "disagree": 0, "too_close_to_tell": 2}, "mean_difference": 90.6, "mean_absolute_difference_as_percent_of_the_mean_size": 85.5, "mean_absolute_difference_in_changes_between_members_as_percent_of_their_mean_size": 74.0}, "HSE06 against r²SCAN+rVV10": {"on_each_member's_sign": {"agree": 3, "disagree": 0}, "on_each_pair's_order": {"agree": 1, "disagree": 0, "too_close_to_tell": 2}, "mean_difference": 88.7, "mean_absolute_difference_as_percent_of_the_mean_size": 83.7, "mean_absolute_difference_in_changes_between_members_as_percent_of_their_mean_size": 76.7}}}, {"quantity": "the energy of the change from the bare film, against free H2O at 0 K, in eV for each (H2O taken up)", "methods_and_checks": ["Single points, in VASP unless another code is named, on r²SCAN+rVV10 structures that the learned potential PET-MAD searched, at 0 K with static nuclei. One-shot HSE06 is HSE06's energy and levels on r²SCAN+rVV10's orbitals, without self-consistency. r²SCAN+rVV10's adsorption energies of water, with no vibrations, against 10 heats measured on oxides' powders: 39% off on average (our mark is 25%), and 10 are too large in size; the changes between them are 59% off (mark 50%), and 26 of 33 go the right way. This missed our marks. r²SCAN+rVV10's adsorption energies of water and ammonia, with no vibrations, against 6 from thermal desorption off single faces of TiO2 and MgO: 24% off on average (our mark is 25%), and 5 are too large in size; the changes between them are 40% off (mark 50%), and 6 of 6 go the right way. This met our marks. r²SCAN+rVV10's surface energies with water, against 7 measured on powders: 62% off on average (our mark is 25%), and 0 are too large in size; the changes between them are 92% off (mark 50%), and 13 of 17 go the right way. This missed our marks. A search with twice the effort, from another seed, found a lower form, by over 0.02 J/m², in 3 of 34 films with an ending or moved ions that keep their phase. The largest gain was 0.09 J/m², or 8% of their mean surface energy. The records give the forms so found, but a film with no such start may have missed as much."], "members": [{"member": "HfO2", "note": "The bare film that its change counts from is only metastable, 0.06 J/m² over one that has left the phase, in r²SCAN+rVV10. Some of its molecules are on no cation, and its levels depend on how those are turned, so they aren't compared.", "r²SCAN+rVV10": -1.344, "r²SCAN": -1.178, "PBEsol": -1.168, "LDA": -1.582, "one-shot HSE06": -0.976, "HSE06": -0.977}, {"member": "ZrO2", "note": "The bare film that its change counts from is only metastable, 0.03 J/m² over one that has left the phase, in r²SCAN+rVV10. Some of its molecules are on no cation, and its levels depend on how those are turned, so they aren't compared.", "r²SCAN+rVV10": -1.235, "r²SCAN": -1.076, "PBEsol": -1.074, "LDA": -1.486, "one-shot HSE06": -0.894, "HSE06": -0.899}, {"member": "Hf0.5Zr0.5O2", "note": "The bare film that its change counts from is only metastable, 0.04 J/m² over one that has left the phase, in r²SCAN+rVV10. Some of its molecules are on no cation, and its levels depend on how those are turned, so they aren't compared.", "r²SCAN+rVV10": -1.277, "r²SCAN": -1.119, "PBEsol": -1.123, "LDA": -1.529, "one-shot HSE06": -0.933, "HSE06": -0.936}], "agreement": {"margin": 0.03, "all methods": {"on_each_member's_sign": {"agree": 3, "disagree": 0}, "on_each_pair's_order": {"agree": 3, "disagree": 0}}, "r²SCAN against r²SCAN+rVV10": {"on_each_member's_sign": {"agree": 3, "disagree": 0}, "on_each_pair's_order": {"agree": 3, "disagree": 0}, "mean_difference": 0.161, "mean_absolute_difference_as_percent_of_the_mean_size": 12.5, "mean_absolute_difference_in_changes_between_members_as_percent_of_their_mean_size": 7.3}, "PBEsol against r²SCAN+rVV10": {"on_each_member's_sign": {"agree": 3, "disagree": 0}, "on_each_pair's_order": {"agree": 3, "disagree": 0}, "mean_difference": 0.164, "mean_absolute_difference_as_percent_of_the_mean_size": 12.7, "mean_absolute_difference_in_changes_between_members_as_percent_of_their_mean_size": 20.2}, "LDA against r²SCAN+rVV10": {"on_each_member's_sign": {"agree": 3, "disagree": 0}, "on_each_pair's_order": {"agree": 3, "disagree": 0}, "mean_difference": -0.247, "mean_absolute_difference_as_percent_of_the_mean_size": 19.2, "mean_absolute_difference_in_changes_between_members_as_percent_of_their_mean_size": 12.8}, "one-shot HSE06 against r²SCAN+rVV10": {"on_each_member's_sign": {"agree": 3, "disagree": 0}, "on_each_pair's_order": {"agree": 3, "disagree": 0}, "mean_difference": 0.351, "mean_absolute_difference_as_percent_of_the_mean_size": 27.3, "mean_absolute_difference_in_changes_between_members_as_percent_of_their_mean_size": 24.8}, "HSE06 against r²SCAN+rVV10": {"on_each_member's_sign": {"agree": 3, "disagree": 0}, "on_each_pair's_order": {"agree": 3, "disagree": 0}, "mean_difference": 0.348, "mean_absolute_difference_as_percent_of_the_mean_size": 27.1, "mean_absolute_difference_in_changes_between_members_as_percent_of_their_mean_size": 28.4}}}, {"quantity": "the mean surface stress, in N/m", "methods_and_checks": ["Single points, in VASP unless another code is named, on r²SCAN+rVV10 structures that the learned potential PET-MAD searched, at 0 K with static nuclei. One-shot HSE06 is HSE06's energy and levels on r²SCAN+rVV10's orbitals, without self-consistency. It hasn't been checked against measurements. A search with twice the effort, from another seed, found a lower form, by over 0.02 J/m², in 3 of 34 films with an ending or moved ions that keep their phase. The largest gain was 0.09 J/m², or 8% of their mean surface energy. The records give the forms so found, but a film with no such start may have missed as much."], "members": [{"member": "HfO2", "note": "The bare film that its change counts from is only metastable, 0.06 J/m² over one that has left the phase, in r²SCAN+rVV10. Some of its molecules are on no cation, and its levels depend on how those are turned, so they aren't compared.", "r²SCAN+rVV10": -1.1}, {"member": "ZrO2", "note": "The bare film that its change counts from is only metastable, 0.03 J/m² over one that has left the phase, in r²SCAN+rVV10. Some of its molecules are on no cation, and its levels depend on how those are turned, so they aren't compared.", "r²SCAN+rVV10": -0.83}, {"member": "Hf0.5Zr0.5O2", "note": "The bare film that its change counts from is only metastable, 0.04 J/m² over one that has left the phase, in r²SCAN+rVV10. Some of its molecules are on no cation, and its levels depend on how those are turned, so they aren't compared.", "r²SCAN+rVV10": -0.96}]}, {"quantity": "the polar shift in the film's middle, as a percentage of the crystal's", "methods_and_checks": ["Single points, in VASP unless another code is named, on r²SCAN+rVV10 structures that the learned potential PET-MAD searched, at 0 K with static nuclei. One-shot HSE06 is HSE06's energy and levels on r²SCAN+rVV10's orbitals, without self-consistency. It hasn't been checked against measurements. A search with twice the effort, from another seed, found a lower form, by over 0.02 J/m², in 3 of 34 films with an ending or moved ions that keep their phase. The largest gain was 0.09 J/m², or 8% of their mean surface energy. The records give the forms so found, but a film with no such start may have missed as much. With hydrogen on the faces, the levels depend on which of several nearly tied arrangements is lowest. In 33 of our first 94 watered films with several forms, those within 0.1 eV of each other differed by over 0.5 eV in the vacuum's step, and by up to 1.9 eV, or 30% of an ionisation energy."], "members": [{"member": "HfO2", "note": "The bare film that its change counts from is only metastable, 0.06 J/m² over one that has left the phase, in r²SCAN+rVV10. Some of its molecules are on no cation, and its levels depend on how those are turned, so they aren't compared.", "r²SCAN+rVV10": 101.0}, {"member": "ZrO2", "note": "The bare film that its change counts from is only metastable, 0.03 J/m² over one that has left the phase, in r²SCAN+rVV10. Some of its molecules are on no cation, and its levels depend on how those are turned, so they aren't compared.", "r²SCAN+rVV10": 101.0}, {"member": "Hf0.5Zr0.5O2", "note": "The bare film that its change counts from is only metastable, 0.04 J/m² over one that has left the phase, in r²SCAN+rVV10. Some of its molecules are on no cation, and its levels depend on how those are turned, so they aren't compared.", "r²SCAN+rVV10": 100.0}]}]}